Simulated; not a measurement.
{"material": "amorphous SiO₂/largely crystalline HfO₂ with an oxide layer of 75% Ca and 25% In", "family": "dipole layers between amorphous silica and largely crystalline hafnia", "design": {"dopant": "In", "codopant": "Ca", "share": 75}, "added_cations_1e14_per_cm2": {"Ca": 5.44, "In": 1.81}, "method": "Learned potentials made this structure. NEP89 quenched the two films, and PET-MAD relaxed them, and then, with every mass set to 25 u, melted the middle of the stack at 5000 K, held it at 3200 K for 4.5 ps, cooled it to 1400 K in 9 ps and then to 100 K, and relaxed it. r²SCAN at 500 eV (PAW, Γ point, dipole correction) then relaxed it for up to 12 steps, towards 0.12 eV/Å. Atoms tagged 0 stayed where the potentials put them, and those tagged 2 moved as one body. The undoped stacks' and crystalline oxides' values were calculated beforehand in the DFT code, with the same PAW files. A threshold shift is the vacuum step of a blank, which is the same stack with a layer of HfO₂, less this stack's.", "check_against_measurements": "This method missed its check: for six elements, differences between mean shifts were 0.32 V off, where 0.25 was allowed and predicting no change gives 0.44. That supports a large change's direction, and not its size. The other quantities are unchecked. No measured shift was compared for Ca. No measured shift was compared for In.", "limits": "There is no silicon channel, gate metal or fixed charge, and the layer was put at the interface by hand. The potentials have no explicit long-range electrostatics. PET-MAD's energies favour large dipoles more than r²SCAN's do, so it probably exaggerates differences between layers. The slab's free faces can set its gap. The melt's height is fixed by an assumed volume for each oxide, which the added thickness mostly repeats.", "note": "This is one small glass. Its step scatters from glass to glass by 0.6 to 1.2 V, depending on the layer, so only the mean of many is a prediction. A state's shares are as the DFT code divides it among the atoms, and another division would give other shares.", "zero_of_the_shifts": "The blank only adds HfO₂ to HfO₂, which should shift nothing, yet its vacuum step lies 0.26 ± 0.05 V from that of the stack with no layer, for an unknown cause. So the zero of these shifts is unsure by about that much, and those from the blank were mostly more negative than the measured ones.", "threshold_shift_of_all_cells_V": {"mean": -0.703, "standard_error": 0.071, "cells": 127, "mean_from_the_stack_with_no_layer": -0.442}, "r2SCAN": {"vacuum_step_hafnia_less_silica_eV": -0.087, "slab_gap_eV": 3.998, "highest_filled_state_shares": {"O": 0.95, "Si": 0.0, "Hf": 0.03, "Ca": 0.02, "In": 0.0}, "lowest_empty_state_shares": {"O": 0.66, "Si": 0.15, "Hf": 0.05, "Ca": 0.08, "In": 0.07}, "threshold_shift_V": -1.374, "largest_force_left_eV_per_angstrom": 0.099, "dopants": {"Ca": {"effective_coordination_number": 4.85, "oxygen_bond_angstrom": 2.379, "share_of_its_oxygens_on_Si": 0.56, "share_of_its_oxygens_on_Hf": 0.64}, "In": {"effective_coordination_number": 5.37, "oxygen_bond_angstrom": 2.141, "share_of_its_oxygens_on_Si": 0.27, "share_of_its_oxygens_on_Hf": 0.73}}, "Si_O_Si_bridges": 43, "oxygens_on_one_Si": 11, "O_O_bonds": 0}, "structure_from_the_learned_potentials": {"cell_angstrom": [10.5, 10.5, 29.0], "elements": "O Si O O O O O O O O O O O Si Si Si O O Si Si O O O O Si Si O Si Si O Si O Si O O O O Si O Si Si O O O Si O O O O O Si O O O O O O O Si O Si O Si O O Si Si Si Si O O O Hf O O Hf Hf O O O O O O O O O O O O Hf O O O Hf O Hf O O O O O O Hf O Hf O O Hf Hf Hf O O Hf O O O Hf Hf O O O O Hf O Hf Hf O Hf O Hf O Hf O O Hf Hf O O O Hf O O O Hf O Ca O O O Ca O O O In Ca O In Ca Ca Ca O", "tags": "01100111000100001100110111110001100100111000001010010110000111100011001111121122222111212221111211212221112211212222112211212122112221122211121211111111111111111", "positions_angstrom": [[9.02, 7.674, 6.211], [9.259, 6.012, 11.268], [3.927, 8.46, 10.333], [6.569, 7.898, 8.821], [5.704, 0.952, 7.863], [3.58, 7.713, 12.826], [7.932, 5.59, 12.053], [4.401, 1.918, 12.12], [7.184, 9.766, 6.273], [5.627, 4.313, 5.645], [6.888, 3.154, 7.53], [1.216, 1.166, 16.733], [9.786, 10.264, 6.171], [10.114, 6.482, 6.549], [3.222, 9.884, 6.491], [6.782, 3.162, 5.901], [1.794, 7.22, 11.069], [1.34, 7.71, 13.818], [4.653, 4.762, 6.911], [9.652, 3.538, 6.186], [5.77, 5.984, 10.593], [2.477, 5.369, 13.125], [3.261, 10.345, 8.043], [5.764, 2.572, 9.91], [6.322, 5.411, 12.065], [2.428, 8.013, 9.806], [1.641, 9.444, 9.787], [2.139, 6.85, 12.624], [9.175, 4.836, 8.808], [6.327, 1.685, 5.411], [5.993, 0.391, 6.339], [7.44, 9.791, 10.438], [4.063, 8.959, 11.901], [0.166, 2.249, 6.044], [3.303, 5.57, 6.486], [10.175, 10.371, 14.952], [5.41, 5.811, 7.877], [2.508, 6.942, 6.903], [5.555, 9.433, 12.24], [5.82, 2.375, 11.487], [7.92, 8.562, 9.524], [2.224, 7.022, 8.496], [3.272, 8.268, 6.411], [9.987, 6.098, 8.141], [8.67, 9.215, 6.702], [1.891, 0.118, 5.87], [8.835, 7.518, 10.468], [4.352, 3.371, 7.747], [6.847, 1.249, 12.041], [10.084, 5.055, 5.739], [0.534, 0.724, 6.573], [9.744, 4.755, 10.309], [1.067, 7.062, 6.192], [3.016, 10.217, 12.219], [6.162, 3.76, 12.185], [8.748, 9.251, 8.323], [8.274, 3.358, 5.33], [9.363, 3.619, 7.769], [5.638, 2.512, 8.336], [1.927, 2.206, 12.794], [7.015, 10.111, 11.974], [5.711, 5.987, 13.386], [10.347, 1.232, 15.814], [4.597, 10.316, 5.771], [0.81, 0.624, 8.203], [6.348, 6.304, 9.076], [2.898, 1.33, 11.882], [0.252, 6.961, 14.895], [2.168, 0.381, 9.093], [7.698, 5.417, 9.072], [0.693, 7.641, 16.277], [2.587, 1.414, 10.248], [0.297, 7.548, 18.309], [0.301, 8.848, 20.014], [7.32, 8.948, 19.977], [2.018, 0.796, 23.238], [2.121, 10.218, 19.594], [5.081, 6.296, 18.261], [3.768, 7.194, 23.669], [3.767, 10.001, 23.61], [7.266, 10.003, 23.618], [7.269, 1.945, 23.668], [3.768, 4.752, 23.615], [9.009, 6.419, 17.793], [1.989, 9.095, 17.977], [5.573, 3.484, 17.936], [9.008, 4.798, 21.662], [2.192, 6.503, 18.32], [9.017, 7.52, 21.854], [9.017, 0.798, 23.24], [5.516, 10.046, 21.656], [7.201, 2.998, 15.79], [7.514, 0.977, 19.387], [5.666, 10.494, 19.474], [9.304, 7.496, 14.44], [2.018, 6.046, 23.242], [0.139, 6.111, 19.729], [9.084, 8.938, 18.055], [9.007, 10.047, 21.656], [6.657, 0.025, 14.881], [7.266, 4.754, 23.623], [5.517, 4.798, 21.661], [5.519, 0.797, 23.242], [0.336, 0.85, 19.455], [5.591, 4.747, 19.482], [3.642, 8.753, 20.019], [3.768, 1.942, 23.668], [0.269, 3.383, 22.142], [0.18, 2.477, 18.263], [3.726, 7.738, 18.167], [2.015, 4.794, 21.66], [0.093, 3.524, 20.024], [3.77, 8.632, 22.139], [2.019, 2.268, 21.85], [5.518, 7.519, 21.856], [2.015, 10.043, 21.655], [5.411, 9.763, 16.219], [8.945, 5.029, 19.504], [0.266, 10.002, 23.608], [0.269, 7.194, 23.668], [3.975, 0.502, 15.597], [7.302, 3.617, 19.957], [0.268, 8.631, 22.138], [10.488, 2.677, 15.015], [7.268, 3.388, 22.145], [9.08, 10.208, 19.582], [7.269, 7.196, 23.67], [3.769, 3.383, 22.142], [3.768, 0.814, 19.244], [7.242, 2.425, 17.684], [0.27, 1.943, 23.667], [9.017, 6.048, 23.245], [5.52, 2.27, 21.856], [3.964, 8.158, 16.159], [7.392, 7.686, 18.23], [5.519, 6.047, 23.246], [9.018, 2.271, 21.854], [0.267, 4.752, 23.613], [6.996, 8.214, 16.287], [1.68, 3.738, 14.179], [3.798, 3.939, 20.032], [2.018, 7.517, 21.852], [5.506, 8.968, 18.206], [7.268, 8.637, 22.142], [3.293, 3.667, 15.183], [8.912, 4.422, 15.645], [1.788, 3.504, 17.911], [9.22, 1.356, 17.027], [9.029, 3.717, 17.887], [5.61, 1.996, 14.557], [7.244, 6.156, 19.61], [5.899, 0.84, 17.495], [0.431, 5.341, 14.928], [8.322, 9.253, 15.011], [2.057, 9.603, 15.727], [8.205, 9.55, 12.862], [1.927, 4.834, 19.533], [4.215, 6.073, 14.861], [3.585, 2.282, 17.242], [10.122, 8.589, 12.359], [10.405, 6.358, 12.28]]}, "structure_after_r2SCAN": {"cell_angstrom": [10.5, 10.5, 29.0], "elements": "O Si O O O O O O O O O O O Si Si Si O O Si Si O O O O Si Si O Si Si O Si O Si O O O O Si O Si Si O O O Si O O O O O Si O O O O O O O Si O Si O Si O O Si Si Si Si O O O Hf O O Hf Hf O O O O O O O O O O O O Hf O O O Hf O Hf O O O O O O Hf O Hf O O Hf Hf Hf O O Hf O O O Hf Hf O O O O Hf O Hf Hf O Hf O Hf O Hf O O Hf Hf O O O Hf O O O Hf O Ca O O O Ca O O O In Ca O In Ca Ca Ca O", "tags": "01100111000100001100110111110001100100111000001010010110000111100011001111121122222111212221111211212221112211212222112211212122112221122211121211111111111111111", "positions_angstrom": [[9.02, 7.674, 6.211], [9.255, 6.076, 11.258], [3.849, 8.472, 10.326], [6.569, 7.898, 8.821], [5.704, 0.952, 7.863], [3.328, 7.696, 12.76], [7.947, 5.631, 12.072], [4.318, 2.02, 12.104], [7.184, 9.766, 6.273], [5.627, 4.313, 5.645], [6.888, 3.154, 7.53], [0.984, 1.446, 16.51], [9.786, 10.264, 6.171], [10.114, 6.482, 6.549], [3.222, 9.884, 6.491], [6.782, 3.162, 5.901], [1.645, 7.218, 10.948], [1.164, 7.815, 13.775], [4.653, 4.762, 6.911], [9.652, 3.538, 6.186], [5.778, 5.989, 10.584], [2.25, 5.384, 13.031], [3.261, 10.345, 8.043], [5.726, 2.614, 9.902], [6.323, 5.443, 12.06], [2.369, 8.029, 9.782], [1.603, 9.464, 9.757], [1.754, 6.831, 12.529], [9.175, 4.836, 8.808], [6.327, 1.685, 5.411], [5.993, 0.391, 6.339], [7.365, 9.781, 10.451], [3.903, 8.945, 11.908], [0.166, 2.249, 6.044], [3.303, 5.57, 6.486], [9.947, 10.554, 14.807], [5.41, 5.811, 7.877], [2.508, 6.942, 6.903], [5.409, 9.407, 12.229], [5.76, 2.414, 11.482], [7.895, 8.588, 9.53], [2.224, 7.022, 8.496], [3.272, 8.268, 6.411], [9.987, 6.098, 8.141], [8.67, 9.215, 6.702], [1.891, 0.118, 5.87], [8.826, 7.554, 10.474], [4.352, 3.371, 7.747], [6.739, 1.241, 11.974], [10.084, 5.055, 5.739], [0.534, 0.724, 6.573], [9.748, 4.808, 10.315], [1.067, 7.062, 6.192], [2.926, 10.266, 12.215], [6.168, 3.791, 12.172], [8.748, 9.251, 8.323], [8.274, 3.358, 5.33], [9.363, 3.619, 7.769], [5.638, 2.512, 8.336], [1.831, 2.246, 12.78], [6.853, 10.108, 11.973], [5.67, 6.048, 13.344], [10.089, 1.449, 15.637], [4.597, 10.316, 5.771], [0.81, 0.624, 8.203], [6.348, 6.304, 9.076], [2.83, 1.381, 11.888], [0.105, 7.1, 14.894], [2.168, 0.381, 9.093], [7.698, 5.417, 9.072], [0.528, 7.892, 16.207], [2.557, 1.433, 10.236], [0.048, 7.842, 18.194], [0.062, 9.158, 19.837], [7.092, 9.243, 19.809], [1.795, 1.098, 23.062], [1.891, 10.543, 19.436], [5.001, 6.725, 18.157], [3.544, 7.497, 23.494], [3.544, 10.304, 23.434], [7.043, 10.306, 23.442], [7.046, 2.248, 23.493], [3.545, 5.055, 23.44], [8.757, 6.727, 17.702], [1.796, 9.418, 17.823], [5.367, 3.892, 17.732], [8.784, 5.102, 21.486], [2.021, 6.802, 18.21], [8.793, 7.823, 21.678], [8.794, 1.101, 23.064], [5.293, 10.35, 21.481], [6.989, 3.279, 15.654], [7.283, 1.265, 19.2], [5.423, 10.82, 19.337], [9.136, 7.584, 14.431], [1.795, 6.349, 23.067], [-0.064, 6.39, 19.57], [8.829, 9.237, 17.847], [8.783, 10.35, 21.48], [6.502, 0.271, 14.8], [7.042, 5.057, 23.448], [5.293, 5.101, 21.485], [5.296, 1.1, 23.066], [0.108, 1.145, 19.243], [5.384, 5.079, 19.326], [3.433, 9.087, 19.854], [3.544, 2.245, 23.492], [0.045, 3.686, 21.966], [-0.042, 2.771, 18.048], [3.502, 8.068, 18.014], [1.792, 5.097, 21.484], [-0.131, 3.805, 19.826], [3.546, 8.935, 21.963], [1.795, 2.571, 21.675], [5.295, 7.822, 21.681], [1.792, 10.346, 21.479], [5.189, 10.065, 16.073], [8.74, 5.308, 19.33], [0.042, 10.305, 23.432], [0.045, 7.497, 23.492], [3.747, 0.748, 15.421], [7.07, 3.894, 19.744], [0.045, 8.934, 21.962], [10.208, 2.866, 14.792], [7.044, 3.691, 21.969], [8.85, 10.497, 19.38], [7.046, 7.499, 23.495], [3.545, 3.686, 21.966], [3.531, 1.151, 19.128], [7.004, 2.757, 17.56], [0.046, 2.246, 23.491], [8.793, 6.351, 23.07], [5.297, 2.573, 21.68], [3.751, 8.437, 16.006], [7.065, 7.918, 18.143], [5.296, 6.35, 23.07], [8.795, 2.574, 21.678], [0.043, 5.055, 23.437], [6.699, 8.386, 16.164], [1.541, 3.825, 14.155], [3.592, 4.241, 19.839], [1.794, 7.82, 21.677], [5.274, 9.333, 18.051], [7.044, 8.94, 21.966], [3.193, 3.788, 15.086], [8.658, 4.676, 15.387], [1.571, 3.788, 17.711], [8.986, 1.596, 16.864], [8.818, 4.012, 17.682], [5.347, 2.305, 14.526], [7.054, 6.437, 19.56], [5.601, 1.225, 17.334], [0.332, 5.492, 14.947], [8.132, 9.398, 15.058], [1.856, 9.878, 15.58], [7.998, 9.539, 12.9], [1.713, 5.105, 19.356], [4.035, 6.377, 14.67], [3.431, 2.589, 17.178], [9.947, 8.768, 12.469], [10.416, 6.436, 12.278]]}, "run_times": ["melt and quench of 2 cells with the learned potential PET-MAD, 64 runs (161 atoms): 2,178 to 7,550 s each on 4 vCPUs (AMD EPYC, Intel Xeon).", "r²SCAN relaxation, 127 runs (161 atoms): 115 to 838 s each on 16 vCPUs (AMD EPYC, Intel Xeon).", "HSE06 single point, 4 runs (161 atoms): 594 to 730 s each on 16 vCPUs (AMD EPYC)."]}